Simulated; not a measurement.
{"formula": "Zr2Mn5AlB2", "space_group": "P4/mbm", "property": "electric field gradients and quadrupole couplings", "method": {"name": "r²SCAN", "program": "dft", "known_error": "In our tests on 74 crystals, none a known magnet or with a U, 83 quadrupole couplings lay typically 10% from the measured ones, but small ones can be far off, and in four salts with nearly degenerate d orbitals Fe's Mössbauer splittings were mostly 1.6 to 3 times too large."}, "notes": ["The gradients are for atoms at rest. Vzz is the tensor's principal value of largest size. A coupling is the size of eQVzz/h, for the isotope's tabulated quadrupole moment Q (Stone, IAEA, INDC(NDS)-0833, 2021). A site's number counts its element's sites in the structure's order.", "The gradients are those of the magnetic state, whose order, uneven filling of the orbitals or slight distortion can give a site a gradient or an asymmetry that the structure's symmetry forbids. Where it makes a site's atoms differ, the largest is given. An NQR line leaves out the hyperfine field of that order, which would split it.", "The remaining notes are on the crystal's structure and ground state.", "r²SCAN can give a metal moments that are too large, or that the real one lacks, and can choose the wrong order."], "caution": "Some of these results are doubtful; see the notes after them.", "values": {"sites": {"Zr": {"Vzz_1e21_V_per_m2": 3.22, "asymmetry": 0.64, "isotope": "91Zr", "quadrupole_coupling_size_MHz": 13.7, "highest_NQR_line_MHz": 3.84}, "Mn1": {"Vzz_1e21_V_per_m2": 4.88, "asymmetry": 0.83, "isotope": "55Mn", "quadrupole_coupling_size_MHz": 39.0, "highest_NQR_line_MHz": 10.6}, "Mn2": {"Vzz_1e21_V_per_m2": 2.81, "asymmetry": 0.64, "isotope": "55Mn", "quadrupole_coupling_size_MHz": 22.4, "highest_NQR_line_MHz": 6.29}, "Al": {"Vzz_1e21_V_per_m2": 0.7, "asymmetry": 0.0, "Vzz_axis": "along c", "isotope": "27Al", "quadrupole_coupling_size_MHz": 2.49, "highest_NQR_line_MHz": 0.747}, "B": {"Vzz_1e21_V_per_m2": -0.41, "asymmetry": 0.05, "isotope": "11B", "quadrupole_coupling_size_MHz": 0.402, "highest_NQR_line_MHz": 0.201}}}, "structure": {"cell": {"a": 8.917, "c": 3.219}, "sites": [["Zr", "4g", 0.172, 0.672, 0], ["Mn", "2c", 0, 0.5, 0.5], ["Mn", "8j", 0.0686, 0.2225, 0.5], ["Al", "2a", 0, 0, 0], ["B", "4g", 0.3818, 0.8818, 0]], "relaxed_in": "r²SCAN", "starting_structure": "a guess, made by putting other elements into a known structure and scaling its cell"}, "ground_state": {"method": "r²SCAN", "program": "dft", "energy_above_hull_meV_per_atom": 102, "magnetic_order": "ferromagnetic"}, "notes_on_the_results": {"notes": ["By Löwdin's projections, Al's p orbital along the axis of Vzz holds 0.84 electrons, and the two across it 0.94 each on average. These counts move charge from anions to cations, so they compare only between sites with like neighbours, and to about 0.03 electron. In our tests an imbalance of under 0.2 electron followed the gradient poorly.", "At Zr, Mn1, Mn2 and B, a coarser mesh of k-points may change the gradient by up to a quarter, or by 0.04 × 10²¹ V/m² where it is small.", "Where the asymmetry is near 1, Vzz's sign and axis say little."]}, "run_times": {"this_property": ["r²SCAN single point with electric field gradients, 2 runs (20 atoms, spin-polarised): 51 s (700 k-points) and 77 s (320 k-points) on 16 vCPUs.", "r²SCAN single point (20 atoms, 320 k-points, spin-polarised): 33 s on 16 vCPUs (AMD EPYC).", "Together these used 43 vCPU-minutes."]}}